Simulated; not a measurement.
{"formula": "K2CuAs", "space_group": "Cmcm", "property": "electronic permittivity and Born charges", "method": {"name": "HSE06 perturbation theory, with the ions held, on the structure from r²SCAN+rVV10", "program": "dft", "known_error": "In our tests of HSE06 on 19 crystals without moments, the electronic permittivity was typically 2% from the measured one, and at worst 35% too low."}, "notes": ["The indices and the reflectance, at normal incidence, hold well below the gap and above the vibrations, and the polarisability is by Clausius and Mossotti's relation. A single permittivity is a mean over directions, and the single index and the reflectance follow from the mean electronic permittivity. The principal indices are listed lowest first, and the birefringence is their spread.", "Tensors have x along a and y in the plane of a and b, and a Born tensor is that of the atom at its site's listed position, with a row for each direction of the field.", "The structure's stability wasn't tested in HSE06.", "The remaining notes are on the crystal's structure and ground state.", "The gap in r²SCAN+rVV10 is typically 20 to 30% too narrow, by our tests."], "caution": "Some of these results are doubtful; see the notes after them.", "structure": {"cell": {"a": 9.944, "b": 7.527, "c": 5.786}, "sites": [["K", "8g", 0.169, 0.3544, 0.25], ["Cu", "4a", 0, 0, 0], ["As", "4c", 0, 0.7589, 0.25]], "relaxed_in": "r²SCAN+rVV10", "starting_structure": "a calculated one from the Materials Project"}, "values": {"electronic_permittivity": 5.58, "refractive_index": 2.36, "principal_refractive_indices": [2.135, 2.401, 2.533], "birefringence": 0.398, "reflectance_below_the_gap": 0.164, "electronic_polarisability_Å3_per_formula_unit": 15.6, "electronic_permittivity_tensor": [[4.56, 0, 0], [0, 5.77, 0], [0, 0, 6.42]], "born_charges_e": [{"site": "K", "mean": 1.06, "tensor": [[1.11, 0.1, 0], [0.21, 1.1, 0], [0, 0, 0.99]]}, {"site": "Cu", "mean": 0.02, "tensor": [[-0.68, 0, 0], [0, 0.34, -0.75], [0, -1.16, 0.4]]}, {"site": "As", "mean": -2.15, "tensor": [[-1.54, 0, 0], [0, -2.54, 0], [0, 0, -2.37]]}]}, "ground_state": {"method": "r²SCAN+rVV10", "program": "dft", "energy_above_hull_meV_per_atom": 0, "magnetic_order": "none"}, "notes_on_the_results": {"notes": ["Where the gap without exact exchange is narrow or closed, as it is here, HSE06's electronic permittivity can be far off."]}, "run_times": {"this_property": ["HSE06 single point (8 atoms, 36 k-points): 12 s on 16 vCPUs (AMD EPYC).", "HSE06 DFPT permittivity and Born charges with their ground state (8 atoms, 36 k-points, further k-points of its own for the field's response): 2.8 min on 16 vCPUs (AMD EPYC).", "Together these used 48 vCPU-minutes."]}}